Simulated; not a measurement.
{"case": "Al in place of Ge at the interface of GaAs on Ge(001)", "method": "The results below are calculated by density functional theory, and not measured. Each follows the name of its functional. The learned potential PET-MAD relaxed 133 starting structures. From its lowest and displacements of the best, r²SCAN in our DFT code (PAW, 500 eV, Gaussian smearing of 0.1 eV) relaxed 13 to 0.02 eV/Å on a shifted 3×3 k-mesh, and gave the listed sites' values on 7×7. The cell keeps the clean superlattice's size. HSE06, also in our DFT code, ran on the whole cell at r²SCAN's structures. Its value is its difference from r²SCAN on 2×2, added to r²SCAN's. Taking that on 2×2 with another shift instead moves the energies and shifts that are given by up to 0.03 eV. For 1 of HSE06's sites our DFT code warned that a state with a gap or unpaired electrons might lie lower, which wasn't pursued. Band edges are the bulk crystal's in the same functional, placed in the cell by the potential at its atoms. For the lower density, only each region's lowest site, and any undistorted rival of a distorted one, were relaxed again by r²SCAN in a wider cell, with spin where they had it and values on 4×4. The meshes leave a change of under about 0.03 eV between the densities unresolved. A site has spin only where a moment is given. Nothing has spin–orbit coupling.", "check_against_measurements": "Eight partition energies, of B, P and As between Si or Ge and SiGe and of Be and Zn at junctions on GaAs and InP, were compared with values worked out from measured concentrations, after scaling to the measured alloy where that differed. r²SCAN had the preferred side right in all eight and missed them by 0.05 eV (root mean square), and HSE06 by 0.07 eV, against 0.12 eV for guessing no preference. Arsenic was tested only against Ge, and the values on Si are means over two ordered alloys, of which that with 25% Ge gave P no preference. No measurement tested the segregation energies to the interface itself, the shifts, the offsets, any interstitial, any other dopant or host, or any other sort of junction.", "numerical_checks": "In 13 cases at such junctions, r²SCAN single points in VASP came within 0.02 eV of our DFT code's for one segregation energy each and any shift, and a finer k-mesh moved those by up to 0.02 eV. A longer search found no lower site for that energy. In eight more, with Li, Na, Cu, Br, Tl, Pb, Sc and Cd, r²SCAN in VASP came within 0.03 eV.", "limits": "This is one ordered interface at 0 K, with one dopant atom in each cell. It has no steps, dislocations, vacancies, clusters or second phases, which can dominate a real sample, and nothing tests whether so much of the dopant would dissolve.", "interface": "Calculated figures here are r²SCAN's, unless another method is named. The cell is a coherent (001) superlattice of 28 Å of Ge and 28 Å of GaAs, in the diamond and zinc-blende structures, at r²SCAN's lattice constant of Ge (a = 5.676 Å). The GaAs is stretched by 0.2% in the plane. Each interface has one plane of Ge and Ga in a chequered pattern, between a plane of Ge and one of As, which keeps it neutral. In r²SCAN the clean cell has a gap of only 0.23 eV on a k-mesh through Γ, so a small shift of the bands can move charge between the layers. The atoms and the period were relaxed in r²SCAN from the ideal lattice's sites. No other arrangement was tried, and there are no dislocations.", "definitions": "The segregation energy is that of the cell with Al on the lowest site found at the interface, less that with it on the lowest found in one side's interior, both in place of Ge. It is negative where the dopant prefers the interface, which reaches from about 3.5 Å under the boundary to 3.6 Å over it. The boundary is the height at which Ge, below, meets GaAs. The energies in sites count from that lowest site at the interface. Every cell is neutral and has one dopant, so in an interior too the dopants form a sheet. Its carriers can pass to the other side, 1 to 2 nm away, so that reference isn't a bulk crystal's at a set Fermi level. The shift is the rise that the dopant gives to the bands of GaAs against those of Ge, from the electrostatic potential at each side's deep atoms, followed along its slope to the boundary. Only one of the cell's two interfaces is doped. An offset is the edge of GaAs less that of Ge. Al was also tried as an interstitial, with DFT only where the potential put that near the lowest. Sites that replace different atoms are compared at the chemical potentials that the crystals Ge and GaAs set. It wasn't tried in place of Ga or As, where it may lie lower.", "dopant_density_in_1e14_per_cm2": 1.55, "segregation_energy_eV": {"from the interior of Ge": {"r2SCAN": -0.7, "HSE06": -0.72}}, "band_offset_shift_eV": {"r2SCAN": null, "HSE06": null}, "lowest_site_at_the_interface": {"relaxed_in": "r2SCAN", "place": "the first atomic layer of Ge", "sort": "in place of Ge", "height_over_the_boundary_A": 0.1, "neighbours": "2 As at 2.45 Å and 2 Ge at 2.48 Å", "replaces_atom": 79}, "band_offsets_eV": {"r2SCAN": {"clean": {"valence": -0.75, "conduction": -0.16}}, "HSE06": {"clean": {"valence": -0.8, "conduction": -0.23}}}, "at_a_lower_density_in_r2SCAN": {"dopant_density_in_1e14_per_cm2": 0.78, "segregation_energy_eV": {"from the interior of Ge": -0.65}, "band_offset_shift_eV": null, "neighbours_at_the_interface": "2 Ge at 2.46 Å and 2 As at 2.47 Å"}, "sites": [{"relaxed_in": "r2SCAN", "place": "the interior of Ge", "sort": "in place of Ge", "height_over_the_boundary_A": -15.6, "neighbours": "4 Ge at 2.44 to 2.45 Å", "replaces_atom": 33, "counts_as_the_interface": false, "energy_eV": {"r2SCAN": 0.7, "HSE06": 0.72}}, {"relaxed_in": "r2SCAN", "place": "the seventh atomic layer of Ge", "sort": "in place of Ge", "height_over_the_boundary_A": -8.5, "neighbours": "4 Ge at 2.44 Å", "replaces_atom": 53, "counts_as_the_interface": false, "energy_eV": {"r2SCAN": 0.72}}, {"relaxed_in": "r2SCAN", "place": "the third atomic layer of Ge", "sort": "in place of Ge", "height_over_the_boundary_A": -2.8, "neighbours": "4 Ge at 2.44 to 2.46 Å", "replaces_atom": 69, "counts_as_the_interface": true, "energy_eV": {"r2SCAN": 0.71}, "band_offset_shift_eV": {"r2SCAN": null}}, {"relaxed_in": "r2SCAN", "place": "the second atomic layer of Ge", "sort": "in place of Ge", "height_over_the_boundary_A": -1.4, "neighbours": "3 Ge at 2.43 to 2.48 Å and 1 Ga at 2.48 Å", "replaces_atom": 73, "counts_as_the_interface": true, "energy_eV": {"r2SCAN": 0.89}, "band_offset_shift_eV": {"r2SCAN": null}}, {"relaxed_in": "r2SCAN", "place": "the first atomic layer of Ge", "sort": "in place of Ge", "height_over_the_boundary_A": 0.1, "neighbours": "2 As at 2.45 Å and 2 Ge at 2.48 Å", "replaces_atom": 79, "counts_as_the_interface": true, "energy_eV": {"r2SCAN": 0.0, "HSE06": 0.0}, "band_offset_shift_eV": {"r2SCAN": null, "HSE06": null}}], "change_in_an_electrons_potential_energy": {"about": "In r²SCAN, with the dopant on that lowest site: the median over the other atoms in slices of 4 Å, against the deep atoms of Ge.", "height_over_the_boundary_A": [-25, -22, -18, -14, -10, -6, -2, 2, 6, 10, 14, 18, 22, 26, 28], "eV": [-0.01, -0.03, -0.03, -0.01, 0.04, 0.15, 0.28, 0.39, 0.34, 0.27, 0.21, 0.15, 0.09, 0.04, 0.01]}, "why_null": ["For r²SCAN's shift, HSE06's shift, the lower density's shift and a shift in sites: the doped cell has a partly filled band or bent bands, so that the shift depends on where it's read."], "structures": {"about": "Cartesian positions in Å, both relaxed in r²SCAN. The doped one has the lowest site at the interface, and began from PET-MAD's relaxed structure. Atoms count from 1.", "cell": [[8.0271, 0.0, 0.0], [0.0, 8.0271, 0.0], [0.0, 0.0, 56.6825]], "boundary_z": 27.61, "clean": ["Ge 1.981 0.001 0.694", "Ge 5.995 4.014 0.694", "Ge 6.045 0.001 0.694", "Ge 2.031 4.014 0.694", "Ge 2.006 2.007 2.114", "Ge 6.020 6.021 2.114", "Ge 2.006 6.021 2.114", "Ge 6.020 2.007 2.114", "Ge 4.013 2.020 3.535", "Ge -0.001 6.034 3.535", "Ge 4.013 6.009 3.535", "Ge -0.001 1.995 3.535", "Ge -0.001 0.001 4.963", "Ge 4.013 4.015 4.963", "Ge 4.013 0.001 4.942", "Ge -0.001 4.015 4.942", "Ge 2.011 0.001 6.373", "Ge 6.024 4.015 6.373", "Ge 6.015 0.001 6.373", "Ge 2.001 4.015 6.373", "Ge 2.006 2.008 7.792", "Ge 6.020 6.022 7.792", "Ge 2.006 6.022 7.792", "Ge 6.020 2.008 7.792", "Ge 4.013 2.010 9.212", "Ge -0.001 6.024 9.212", "Ge 4.013 6.020 9.212", "Ge -0.001 2.007 9.212", "Ge -0.001 0.002 10.633", "Ge 4.013 4.015 10.633", "Ge 4.013 0.002 10.630", "Ge -0.001 4.015 10.630", "Ge 2.006 0.002 12.051", "Ge 6.020 4.015 12.051", "Ge 6.019 0.002 12.051", "Ge 2.005 4.015 12.052", "Ge 2.006 2.009 13.471", "Ge 6.019 6.022 13.471", "Ge 2.006 6.022 13.471", "Ge 6.019 2.009 13.471", "Ge 4.013 2.008 14.891", "Ge -0.001 6.021 14.891", "Ge 4.013 6.023 14.891", "Ge -0.001 2.009 14.891", "Ge -0.001 0.002 16.309", "Ge 4.013 4.015 16.309", "Ge 4.013 0.002 16.312", "Ge -0.001 4.015 16.312", "Ge 2.004 0.002 17.730", "Ge 6.017 4.015 17.730", "Ge 6.021 0.002 17.730", "Ge 2.008 4.015 17.730", "Ge 2.006 2.008 19.150", "Ge 6.019 6.022 19.150", "Ge 2.006 6.022 19.150", "Ge 6.019 2.008 19.150", "Ge 4.013 2.003 20.569", "Ge -0.001 6.017 20.569", "Ge 4.013 6.026 20.569", "Ge -0.001 2.013 20.569", "Ge -0.001 0.001 21.979", "Ge 4.013 4.015 21.979", "Ge 4.012 0.001 22.000", "Ge -0.001 4.015 22.000", "Ge 1.993 0.001 23.407", "Ge 6.007 4.014 23.407", "Ge 6.032 0.001 23.407", "Ge 2.018 4.014 23.407", "Ge 2.006 2.007 24.828", "Ge 6.019 6.021 24.828", "Ge 2.006 6.021 24.828", "Ge 6.019 2.007 24.828", "Ge 4.012 2.032 26.247", "Ge -0.001 6.046 26.247", "Ge 4.012 5.996 26.247", "Ge -0.001 1.982 26.247", "Ga -0.001 0.000 27.627", "Ga 4.013 4.014 27.627", "Ge 4.013 0.000 27.606", "Ge -0.001 4.014 27.606", "As 2.015 0.000 29.082", "As 6.029 4.013 29.082", "As 6.010 0.000 29.082", "As 1.997 4.013 29.082", "Ga 2.006 2.007 30.497", "Ga 6.020 6.020 30.497", "Ga 2.006 6.020 30.497", "Ga 6.019 2.006 30.497", "As 4.013 2.020 31.912", "As -0.001 6.034 31.912", "As 4.013 6.005 31.911", "As -0.001 1.992 31.912", "Ga -0.001 -0.001 33.339", "Ga 4.013 4.013 33.339", "Ga 4.013 -0.001 33.315", "Ga -0.001 4.013 33.315", "As 2.012 -0.001 34.741", "As 6.025 4.013 34.741", "As 6.014 -0.001 34.741", "As 2.001 4.013 34.741", "Ga 2.006 2.006 36.155", "Ga 6.020 6.019 36.155", "Ga 2.006 6.019 36.155", "Ga 6.020 2.006 36.155", "As 4.013 2.007 37.570", "As -0.001 6.021 37.570", "As 4.013 6.017 37.570", "As -0.001 2.004 37.570", "Ga 0.000 -0.001 38.985", "Ga 4.013 4.012 38.985", "Ga 4.013 -0.001 38.982", "Ga 0.000 4.012 38.982", "As 2.007 -0.001 40.398", "As 6.020 4.012 40.398", "As 6.019 -0.001 40.398", "As 2.006 4.012 40.398", "Ga 2.007 2.005 41.812", "Ga 6.020 6.019 41.812", "Ga 2.007 6.019 41.812", "Ga 6.020 2.005 41.812", "As 4.013 2.005 43.226", "As 0.000 6.018 43.226", "As 4.013 6.019 43.226", "As 0.000 2.006 43.226", "Ga 0.000 -0.001 44.639", "Ga 4.013 4.012 44.639", "Ga 4.013 -0.002 44.641", "Ga 0.000 4.012 44.641", "As 2.005 -0.001 46.054", "As 6.019 4.012 46.054", "As 6.022 -0.001 46.054", "As 2.008 4.012 46.054", "Ga 2.007 2.005 47.468", "Ga 6.020 6.019 47.468", "Ga 2.007 6.019 47.468", "Ga 6.020 2.005 47.468", "As 4.013 2.000 48.882", "As 0.000 6.014 48.882", "As 4.013 6.025 48.882", "As 0.000 2.011 48.882", "Ga 0.000 -0.001 50.284", "Ga 4.013 4.013 50.284", "Ga 4.013 -0.001 50.309", "Ga 0.000 4.013 50.309", "As 1.992 -0.001 51.712", "As 6.006 4.013 51.712", "As 6.034 -0.001 51.712", "As 2.021 4.013 51.712", "Ga 2.006 2.006 53.127", "Ga 6.020 6.020 53.127", "Ga 2.006 6.020 53.127", "Ga 6.020 2.006 53.127", "As 4.013 1.998 54.542", "As 0.000 6.011 54.542", "As 4.013 6.029 54.542", "As 0.000 2.016 54.542", "Ga 0.000 0.000 55.997", "Ga 4.013 4.014 55.997", "Ge 4.013 0.000 56.018", "Ge 0.000 4.014 56.018"], "doped": ["Ge 1.995 -0.021 0.724", "Ge 6.008 3.993 0.724", "Ge 6.059 -0.020 0.724", "Ge 2.045 3.993 0.724", "Ge 2.020 1.986 2.143", "Ge 6.033 6.000 2.143", "Ge 2.020 6.000 2.143", "Ge 6.033 1.986 2.143", "Ge 4.026 1.998 3.563", "Ge 0.013 6.011 3.563", "Ge 4.026 5.987 3.563", "Ge 0.013 1.973 3.563", "Ge 0.013 -0.021 4.991", "Ge 4.026 3.993 4.991", "Ge 4.026 -0.021 4.970", "Ge 0.013 3.992 4.970", "Ge 2.024 -0.021 6.400", "Ge 6.037 3.992 6.400", "Ge 6.028 -0.021 6.400", "Ge 2.015 3.992 6.400", "Ge 2.019 1.986 7.819", "Ge 6.033 5.999 7.819", "Ge 2.019 5.999 7.819", "Ge 6.033 1.985 7.819", "Ge 4.026 1.988 9.239", "Ge 0.012 6.002 9.239", "Ge 4.026 5.998 9.239", "Ge 0.012 1.984 9.239", "Ge 0.012 -0.020 10.660", "Ge 4.026 3.993 10.660", "Ge 4.026 -0.021 10.658", "Ge 0.012 3.993 10.656", "Ge 2.019 -0.020 12.080", "Ge 6.034 3.994 12.078", "Ge 6.032 -0.020 12.079", "Ge 2.018 3.994 12.078", "Ge 2.018 1.988 13.498", "Ge 6.033 6.000 13.498", "Ge 2.018 6.000 13.498", "Ge 6.033 1.988 13.498", "Ge 4.026 1.989 14.918", "Ge 0.012 6.001 14.920", "Ge 4.026 6.001 14.918", "Ge 0.012 1.989 14.920", "Ge 0.012 -0.018 16.336", "Ge 4.026 3.995 16.337", "Ge 4.025 -0.018 16.334", "Ge 0.012 3.995 16.340", "Ge 2.020 -0.017 17.754", "Ge 6.030 3.996 17.759", "Ge 6.031 -0.017 17.753", "Ge 2.021 3.996 17.759", "Ge 2.022 1.987 19.173", "Ge 6.030 6.006 19.173", "Ge 2.022 6.006 19.173", "Ge 6.030 1.987 19.174", "Ge 4.025 1.984 20.596", "Ge 0.012 6.007 20.585", "Ge 4.026 6.010 20.595", "Ge 0.012 1.988 20.585", "Ge 0.012 -0.016 22.006", "Ge 4.026 3.998 22.006", "Ge 4.026 -0.017 22.032", "Ge 0.012 3.998 21.997", "Ge 2.006 -0.016 23.436", "Ge 6.037 3.998 23.410", "Ge 6.046 -0.016 23.436", "Ge 2.015 3.998 23.409", "Ge 2.024 2.007 24.857", "Ge 6.028 5.989 24.857", "Ge 2.025 5.988 24.857", "Ge 6.029 2.007 24.857", "Ge 4.026 1.971 26.249", "Ge 0.013 6.039 26.274", "Ge 4.027 6.025 26.250", "Ge 0.013 1.955 26.274", "Ga 0.015 -0.016 27.704", "Ga 4.027 3.998 27.624", "Al 4.027 -0.015 27.733", "Ge 0.013 3.997 27.641", "As 2.012 -0.015 29.133", "As 6.037 3.998 29.105", "As 6.043 -0.014 29.132", "As 2.018 3.998 29.105", "Ga 2.003 1.984 30.539", "Ga 6.053 6.013 30.537", "Ga 2.004 6.012 30.539", "Ga 6.053 1.985 30.539", "As 4.028 2.007 31.938", "As 0.014 6.000 31.971", "As 4.029 5.989 31.938", "As 0.015 1.997 31.972", "Ga 0.015 -0.015 33.372", "Ga 4.029 3.998 33.368", "Ga 4.029 -0.016 33.340", "Ga 0.015 3.998 33.381", "As 2.030 -0.016 34.776", "As 6.032 3.998 34.789", "As 6.028 -0.016 34.776", "As 2.025 3.998 34.788", "Ga 2.026 1.988 36.192", "Ga 6.033 6.008 36.192", "Ga 2.025 6.008 36.192", "Ga 6.033 1.988 36.192", "As 4.029 1.990 37.612", "As 0.016 6.007 37.605", "As 4.029 6.006 37.612", "As 0.016 1.989 37.605", "Ga 0.016 -0.016 39.019", "Ga 4.029 3.998 39.019", "Ga 4.029 -0.016 39.023", "Ga 0.016 3.998 39.014", "As 2.021 -0.016 40.437", "As 6.037 3.998 40.434", "As 6.037 -0.016 40.436", "As 2.021 3.998 40.434", "Ga 2.022 1.992 41.846", "Ga 6.036 6.004 41.846", "Ga 2.022 6.004 41.846", "Ga 6.036 1.992 41.846", "As 4.029 1.991 43.261", "As 0.015 6.003 43.263", "As 4.029 6.004 43.261", "As 0.015 1.992 43.263", "Ga 0.015 -0.016 44.671", "Ga 4.029 3.997 44.671", "Ga 4.029 -0.016 44.673", "Ga 0.015 3.997 44.675", "As 2.020 -0.017 46.089", "As 6.033 3.997 46.089", "As 6.037 -0.017 46.089", "As 2.024 3.997 46.089", "Ga 2.021 1.990 47.500", "Ga 6.035 6.004 47.500", "Ga 2.021 6.004 47.500", "Ga 6.035 1.990 47.500", "As 4.028 1.984 48.917", "As 0.015 5.998 48.916", "As 4.028 6.008 48.917", "As 0.015 1.995 48.916", "Ga 0.014 -0.017 50.315", "Ga 4.028 3.996 50.315", "Ga 4.028 -0.018 50.340", "Ga 0.014 3.996 50.340", "As 2.006 -0.018 51.745", "As 6.020 3.995 51.745", "As 6.049 -0.018 51.745", "As 2.035 3.995 51.745", "Ga 2.020 1.988 53.156", "Ga 6.034 6.002 53.156", "Ga 2.020 6.002 53.156", "Ga 6.034 1.988 53.156", "As 4.027 1.978 54.573", "As 0.014 5.991 54.573", "As 4.027 6.010 54.573", "As 0.014 1.997 54.573", "Ga 0.013 -0.020 56.025", "Ga 4.027 3.994 56.026", "Ge 4.027 -0.020 56.047", "Ge 0.013 3.994 56.047"]}, "run_times": ["r²SCAN relaxation in our DFT code, 14 runs (160 atoms): 316 to 803 s each on 16 vCPUs (AMD EPYC).", "search of the dopant's sites with the learned potential PET-MAD (160 atoms): 328 s on 16 vCPUs (AMD EPYC).", "r²SCAN single point in our DFT code, 11 runs (160 atoms): 236 to 789 s each on 32 vCPUs (AMD EPYC).", "HSE06 single point in our DFT code, 6 runs (160 atoms): 139 to 231 s each on 32 vCPUs (AMD EPYC).", "r²SCAN single point in our DFT code, 6 runs (160 atoms): 71 to 191 s each on 16 vCPUs (AMD EPYC).", "r²SCAN relaxation in our DFT code, 3 runs (320 atoms): 435 to 930 s each on 32 vCPUs (AMD EPYC, Intel Xeon).", "r²SCAN single point in our DFT code, 3 runs (320 atoms): 769 to 1,533 s each on 60 vCPUs (AMD EPYC, Intel Xeon).", "r²SCAN band edges of a bulk crystal in our DFT code, 4 runs (2 atoms): 4 to 8 s each on 16 vCPUs (AMD EPYC).", "HSE06 band edges of a bulk crystal in our DFT code, 2 runs (2 atoms): 6 to 7 s each on 16 vCPUs (AMD EPYC)."]}